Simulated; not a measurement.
{"formula": "Na6TiCl8", "space_group": "R-3m", "property": "effective masses", "method": {"name": "r²SCAN+U without spin–orbit coupling or phonons, as the bare bands' conductivity masses, averaged over each edge's carriers at 300 K", "program": "The DFT code and BoltzTraP2 26.3.1"}, "notes": ["A carrier's mass is the harmonic mean over directions.", "The distance to the next band is the least at one k-point, among the states within 0.1 eV of the edge.", "A density-of-states mass is that of one band with both spins which would hold as many carriers.", "The moments are held in their order, which a real crystal may have lost at 300 K. Another order, even of nearly the same energy, can halve or double a heavy mass.", "These masses can depend strongly on the U, and with the same U two codes differed by a quarter in one of our tests. Real carriers in such a crystal may hop as small polarons, which are left out.", "Coordinates of k are in the reciprocal axes of the conventional cell.", "The remaining notes are on the crystal's structure and ground state.", "In our tests on five chlorides and bromides, the gap in r²SCAN with a U was up to 1.5 eV too narrow.", "r²SCAN+U can choose the wrong magnetic order, or give one to a crystal that really has none.", "With a U, an order of the d orbitals can distort a crystal far more than it really does."], "caution": "Some of these results are doubtful; see the notes after them.", "values": {"electron_mass_mₑ": 13, "electron_masses_by_direction_mₑ": {"in the ab plane": 11, "along c": 29}, "electron_density_of_states_mass_mₑ": 4.8, "effective_density_of_conduction_states_at_300_K_per_cm3": 2.7e+20, "conduction_bottom_at": "Γ", "distance_to_the_next_conduction_band_of_its_spin_eV": 0.61, "distance_to_the_conduction_bottom_of_the_other_spin_eV": 0.68, "hole_mass_mₑ": 23, "hole_masses_by_direction_mₑ": {"in the ab plane": 18, "along c": 40}, "hole_density_of_states_mass_mₑ": 11, "effective_density_of_valence_states_at_300_K_per_cm3": 9.1e+20, "valence_top_at": "zone-boundary point k = (0, 0.5, 1)", "distance_to_the_next_valence_band_of_its_spin_eV": 0.0, "distance_to_the_valence_top_of_the_other_spin_eV": "over 3"}, "structure": {"cell": {"a": 7.917, "c": 19.305}, "sites": [["Na", "9d", 0.5, 0, 0.5], ["Na", "9e", 0.5, 0, 0], ["Ti", "3a", 0, 0, 0], ["Cl", "6c", 0, 0, 0.2499], ["Cl", "18h", 0.1544, 0.8456, 0.077]], "relaxed_in": "r²SCAN+U (U = 1.4 eV on Ti)", "starting_structure": "a calculated one, made by putting other elements into a structure from the Materials Project or the Crystallography Open Database and relaxing it with the learned potential PET-OMat"}, "ground_state": {"method": "r²SCAN+U", "program": "dft", "energy_above_hull_meV_per_atom": 0, "magnetic_order": "ferromagnetic", "kind_of_order_is_decided_in_this_method": false}, "notes_on_the_results": {"notes": ["Holes, whose edge lies at the zone-boundary point k = (0, 0.5, 1): 18.5 mₑ in the ab plane and 40.1 along c, with a harmonic mean of 22.6. Their density-of-states mass, that of one band with both spins which would hold as many carriers as all their valleys do, is 11.0 mₑ. At the edge's own wavevector, the next band of its spin lies 0.09 eV lower. Among the states within 0.1 eV of the edge, that vertical distance falls to zero. The other spin's edge lies about 3.25 eV lower.", "The remaining notes are on the crystal's structure and ground state.", "The crystal's structure is within 0.1 Å of space group Fm-3m.", "The crystal's relaxation began in space group Fm-3m with 15 atoms in the primitive cell, and didn't keep that symmetry.", "The magnetic order is undecided, since the lowest states are too close to rank with confidence. The spins lie 7.9 Å or more apart and hardly couple, so they would be paramagnetic at all but the lowest temperatures.", "The gap depends on the order: in r²SCAN+U and on the same k-points, another state, with opposed spins and no net moment, has a gap that is 0.07 eV wider."], "on_the_method": {"known_error": "We have no test on magnets or on bands as narrow as its electrons' and holes', whose masses depend strongly on the functional and the U, and whose real carriers often hop as small polarons."}}, "run_times": {"this_property": ["r²SCAN+U single point with band energies, 4 runs (15 atoms, 128 k-points, spin-polarised): from 5 s (bands at 28 k-points) to 31 s (bands at 320 k-points) on 16 vCPUs, summing to 71 s.", "BoltzTraP2, band interpolation and Boltzmann transport (15 atoms, 3 bands, 43 irreducible k-points): 2 s on 4 vCPUs (AMD EPYC).", "Together these used 19 vCPU-minutes."]}}